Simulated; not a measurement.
{"formula": "Ba3Ge2P4", "space_group": "C2/c", "property": "spin–orbit splittings at the band edges", "method": {"name": "r²SCAN with spin–orbit coupling", "program": "dft", "known_error": "In our tests on 11 semiconductors with no atom heavier than tellurium, r²SCAN's split-off energies were typically 5% under the measured ones (in Carrier and Wei, arXiv:cond-mat/0403409), while its gaps are usually too narrow, and its spin splittings have had only one test against measurement (Sakano et al., arXiv:1205.3005)."}, "notes": ["The bands, and so the gap, were made self-consistent with spin–orbit coupling, with no atom moved.", "The crystal has an inversion, which with time reversal keeps every level twofold, so no band's spins are split.", "Coordinates of k are in the reciprocal axes of the conventional cell."], "caution": "The crystal's structure or ground state is in some doubt; see the notes after the results.", "values": {"r²SCAN_gap_without_the_coupling_eV": 0.82, "r²SCAN_gap_with_the_coupling_eV": 0.82, "valence_top_at": "near k = (0.38, 0.04, −0.44)", "conduction_bottom_at": "Γ", "valence_spin_splitting_meV": 0, "valence_spin_splitting_coefficient_α_eV_Å": 0, "conduction_spin_splitting_meV": 0, "conduction_spin_splitting_coefficient_α_eV_Å": 0}, "structure": {"cell": {"a": 9.5, "b": 17.186, "c": 7.557, "beta": 122.03}, "sites": [["Ba", "4e", 0, 0.0578, 0.25], ["Ba", "4e", 0, 0.5648, 0.25], ["Ba", "4e", 0, 0.8093, 0.25], ["Ge", "8f", 0.154, 0.3203, 0.3452], ["P", "8f", 0.2449, 0.1978, 0.2912], ["P", "8f", 0.2448, 0.4294, 0.2547]], "relaxed_in": "r²SCAN+rVV10", "starting_structure": "a guess, made by putting other elements into another crystal's structure, and relaxing or resizing it with learned potentials"}, "ground_state": {"method": "r²SCAN+rVV10", "program": "dft", "energy_above_hull_meV_per_atom": 5, "magnetic_order": "none"}, "notes_on_the_results": {"notes": ["Without the coupling, neither edge is a threefold level that lies clear of the other bands, so no split-off energy is given.", "The remaining notes are on the crystal's structure and ground state.", "At its size, the gap in r²SCAN+rVV10 is typically 20 to 40% too narrow, by our tests, and can be under half the real one."]}, "run_times": {"this_property": ["r²SCAN single point (18 atoms, 3×3×3 k-mesh): 12 s on 4 vCPUs (AMD EPYC).", "r²SCAN single point (18 atoms, 80 k-points): 10 s on 16 vCPUs (AMD EPYC).", "r²SCAN single point with band energies, 2 runs (18 atoms, 48 k-points): 12 s (bands at 15 k-points) and 28 s (bands at 98 k-points) on 16 vCPUs (AMD EPYC).", "r²SCAN+SOC single point with band energies (18 atoms, 36 k-points, with a search for the band edges over many further k-points): 32 s on 16 vCPUs (AMD EPYC).", "Together these used 23 vCPU-minutes."]}}